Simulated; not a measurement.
{"formula": "Hg3CdS4", "space_group": "I-42m", "property": "orbital make-up of the electronic states", "method": {"name": "r²SCAN+rVV10, with Löwdin's projections of the states", "program": "our DFT code", "known_error": "In our tests on 61 crystals, our DFT code and VASP agreed within 0.05 eV on a centre and 1 point on a share nine times in ten, but another choice of orbitals often changes a share by 10 to 60% of itself, and typically moves a centre by 0.1 eV, or by 0.3 for an early metal's d and 0.7 for a metal's p."}, "notes": ["Our DFT code projects the states on free atoms' orbitals, made orthogonal by Löwdin's method, and our own script averages over energy, so counts and shares are approximate.", "A shell's centre is the mean energy of the middle 80% of its filled states, over all its element's atoms, and its marks are the means around their 10% and 90% points. Its count includes its share of the bonds, so a formally empty shell has one too.", "In our tests against measurement (in arXiv:1505.05245 and arXiv:2007.11150), r²SCAN put the d states of Zn and Cd 1.6 to 3.2 eV too high.", "Energies are from the valence-band top, and states are counted down to −17 eV. A shell may have gaps between its marks, so its centre is a mean and needn't be a level. Weight in a distant band can pull a mark far out, and the centre too.", "The shares of the highest filled and the lowest empty state are means over any states that are degenerate with them. Those within 0.3 eV can differ, since a flatter band nearby can outweigh that state.", "These states are calculated without spin–orbit coupling, which would split Hg 5d, and could mix or swap the make-up of the band edges.", "The remaining notes are on the crystal's structure and ground state.", "The ground state's two gaps alone don't show whether spin–orbit coupling has inverted the bands."], "caution": "Some of these results are doubtful; see the notes after them.", "structure": {"cell": {"a": 5.885, "c": 11.762}, "sites": [["Hg", "2a", 0, 0, 0], ["Hg", "4d", 0, 0.5, 0.25], ["Cd", "2b", 0, 0, 0.5], ["S", "8i", 0.2484, 0.2484, 0.3758]], "relaxed_in": "r²SCAN+rVV10", "starting_structure": "a calculated one from the Alexandria database"}, "values": {"filled_shells": {"Hg 5d": {"electrons_per_atom": 10.0, "centre_eV": -6.38, "lower_mark_eV": -6.9, "upper_mark_eV": -4.6}, "Cd 4d": {"electrons_per_atom": 10.0, "centre_eV": -8.0, "lower_mark_eV": -8.1, "upper_mark_eV": -7.4}, "S 3p": {"electrons_per_atom": 5.1, "centre_eV": -2.59, "lower_mark_eV": -6.3, "upper_mark_eV": -0.8}}, "shares_within_0.3_eV_of_the_valence_band_top_percent": {"S 3p": 84, "Hg 5d": 12, "Cd 4d": 2, "the rest": 2}, "shares_within_0.3_eV_of_the_conduction_band_bottom_percent": {"S 3p": 17, "Hg 5d": 1, "the rest": 82}, "shares_of_the_highest_filled_state_percent": {"S 3p": 85, "Hg 5d": 12, "Cd 4d": 2, "the rest": 1}, "shares_of_the_lowest_empty_state_percent": {"S 3p": 2, "the rest": 98}}, "ground_state": {"method": "r²SCAN+rVV10", "program": "our DFT code", "energy_above_hull_meV_per_atom": 35, "magnetic_order": "none"}, "notes_on_the_results": {"notes": ["At the conduction-band bottom the band is so light that few k-points lie near it, so the shares within 0.3 eV of it may be off by 10 points.", "The rest of the states lies in shells that aren't named, such as most elements' outer s, or in no orbital, as between the atoms. At the conduction-band bottom it is so large that the named shells are a poor description. Most metals' empty p shells aren't projected on, so their neighbours' counts and shares take in part of that weight.", "The remaining notes are on the crystal's structure and ground state.", "In r²SCAN+rVV10, a gap as narrow as this crystal's is often half the real one, or less."]}, "run_times": {"this_property": ["Our DFT code, r²SCAN+rVV10 single point with density of states (8 atoms, 6×6×6 k-mesh, 11×11×11 k-mesh for the density of states): 31 s on 16 vCPUs (AMD EPYC)."]}}